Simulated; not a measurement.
{"formula": "TlAuCl4", "space_group": "C2/c", "property": "effective masses", "method": {"name": "r²SCAN+rVV10 without spin–orbit coupling or phonons, as the bare bands' conductivity masses, averaged over each edge's carriers at 300 K", "program": "The DFT code and BoltzTraP2 26.3.1"}, "notes": ["A carrier's mass is the harmonic mean over directions.", "The distance to the next band is the least at one k-point, among the states within 0.1 eV of the edge.", "Spin–orbit coupling on its heavy atoms can change the masses markedly.", "Coordinates of k are in the reciprocal axes of the conventional cell.", "The remaining notes are on the crystal's structure and ground state.", "In our tests on compounds of Rh, Ir, Pd, Pt or Au with oxygen or a halogen, the gap in r²SCAN+rVV10 was typically 30 to 50% narrower than HSE06's, which may itself be too wide."], "caution": "Some of these results are doubtful; see the notes after them.", "structure": {"cell": {"a": 11.974, "b": 5.681, "c": 9.704, "beta": 100.42}, "sites": [["Tl", "4e", 0, 0.2348, 0.25], ["Au", "4c", 0.25, 0.25, 0], ["Cl", "8f", 0.0569, 0.2568, 0.9276], ["Cl", "8f", 0.2307, 0.0571, 0.6495]], "relaxed_in": "r²SCAN+rVV10", "starting_structure": "a measured one from the Crystallography Open Database"}, "values": {"electron_mass_mₑ": 3.8, "electron_masses_by_direction_mₑ": {"at 3° from a": 1.7, "along b": 6.5, "at 3° from the normal to the ab plane": 30}, "electron_density_of_states_mass_mₑ": 6.1, "effective_density_of_conduction_states_at_300_K_per_cm3": 3.7e+20, "conduction_bottom_at": "zone-boundary point k = (1, 0, 0)", "distance_to_the_next_conduction_band_eV": 0.0, "hole_mass_mₑ": 2.1, "hole_masses_by_direction_mₑ": {"at 9° from a": 1.2, "along b": 2.8, "at 9° from the normal to the ab plane": 3.4}, "hole_density_of_states_mass_mₑ": 4.2, "effective_density_of_valence_states_at_300_K_per_cm3": 2.2e+20, "valence_top_at": "zone-boundary point k = (1, 0, 0)", "distance_to_the_next_valence_band_eV": 0.0}, "ground_state": {"method": "r²SCAN+rVV10", "program": "dft", "energy_above_hull_meV_per_atom": 0, "magnetic_order": "none"}, "notes_on_the_results": {"on_the_method": {"known_error": "We have no test on bands as narrow as its electrons', whose masses depend strongly on the functional, and whose real carriers often hop as small polarons, while in our tests the holes' masses of nine semiconductors were 13% off HSE06's."}}, "run_times": {"this_property": ["r²SCAN+rVV10 single point with band energies, 6 runs (12 atoms, 30 k-points): from 8 s (bands at 53 k-points) to 23 s (bands at 320 k-points) on 16 vCPUs (AMD EPYC), summing to 1.8 min.", "r²SCAN+rVV10 single point with band energies (12 atoms, 30 k-points, bands at 1 k-point): 11 s on 4 vCPUs (AMD EPYC).", "BoltzTraP2, band interpolation and Boltzmann transport (12 atoms, 6 bands, 659 irreducible k-points): 33 s on 4 vCPUs (Intel Xeon).", "Together these used 31 vCPU-minutes."]}}